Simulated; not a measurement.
{"formula": "CuF2", "space_group": "Pbcn", "property": "orbital make-up of the electronic states", "method": {"name": "r²SCAN+U (U = 3 eV on Cu), with Löwdin's projections of the states", "program": "our DFT code", "known_error": "In our tests on eleven compounds of Cr to Ni, VASP's U, which acts on other orbitals than our DFT code's, gave the d states 1 to 9 points more of the valence edge, in one made the lowest empty state another band's, and moved the d states' centre up by up to 0.4 eV and the anion's p down by up to 0.6 in the five where those were compared, while another choice of orbitals often changes a share by 10 to 60% of itself."}, "notes": ["Our DFT code projects the states on free atoms' orbitals, made orthogonal by Löwdin's method, and our own script averages over energy, so counts and shares are approximate.", "A shell's centre is the mean energy of the middle 80% of its filled states, over all its element's atoms, and its marks are the means around their 10% and 90% points. Its count includes its share of the bonds, so a formally empty shell has one too.", "What a shell has below the lowest energy that is counted, as in the 2s bands of N, O and F, is left out, so its count can be short.", "Energies are from the valence-band top, and states are counted down to −12 eV. A shell may have gaps between its marks, so its centre is a mean and needn't be a level. Weight in a distant band can pull a mark far out, and the centre too.", "The U lowers the filled states of the shell that it acts on and raises the empty ones, so these figures depend on its size.", "The shares of the highest filled and the lowest empty state are means over any states that are degenerate with them. Those within 0.3 eV can differ, since a flatter band nearby can outweigh that state.", "The rest of the states lies in shells that aren't named, such as most elements' outer s, or in no orbital, as between the atoms. Most metals' empty p shells aren't projected on, so their neighbours' counts and shares take in part of that weight.", "The remaining notes are on the crystal's structure and ground state.", "In our tests on five chlorides and bromides, the gap in r²SCAN with a U was up to 1.5 eV too narrow. We have tested no fluoride, whose gap may be several eV too narrow.", "r²SCAN+U can choose the wrong magnetic order, or give one to a crystal that really has none."], "caution": "The crystal's structure or ground state is in some doubt; see the notes after the results.", "values": {"filled_shells": {"Cu 3d": {"electrons_per_atom": 9.1, "centre_eV": -2.63, "lower_mark_eV": -5.2, "upper_mark_eV": -0.7}, "F 2p": {"electrons_per_atom": 5.7, "centre_eV": -2.99, "lower_mark_eV": -5.3, "upper_mark_eV": -0.9}}, "shares_within_0.3_eV_of_the_valence_band_top_percent": {"Cu 3d": 57, "F 2p": 41, "the rest": 2}, "shares_within_0.3_eV_of_the_conduction_band_bottom_percent": {"Cu 3d": 79, "F 2p": 18, "the rest": 3}, "shares_of_the_highest_filled_state_percent": {"Cu 3d": 57, "F 2p": 40, "the rest": 3}, "shares_of_the_lowest_empty_state_percent": {"Cu 3d": 81, "F 2p": 14, "the rest": 5}}, "structure": {"cell": {"a": 4.499, "b": 5.377, "c": 5.598}, "sites": [["Cu", "4c", 0, 0.1567, 0.25], ["F", "8d", 0.2425, 0.1004, 0.6109]], "relaxed_in": "r²SCAN+U (U = 3 eV on Cu)", "starting_structure": "a calculated one from the Open Quantum Materials Database"}, "ground_state": {"method": "r²SCAN+U", "program": "our DFT code", "energy_above_hull_meV_per_atom": 7, "magnetic_order": "antiferromagnetic"}, "notes_on_the_results": {"notes": ["The remaining notes are on the crystal's structure and ground state.", "The crystal lies 7 meV per atom above another structure of this formula, a measured one (COD 1533167) in space group P2_1/c.", "The electrons with a U may settle in several states, and this is the lowest that a search found in this cell."]}, "run_times": {"this_property": ["Our DFT code, r²SCAN+U single point with density of states (12 atoms, 150 k-points, 1,430-point k-mesh for the density of states, spin-polarised): 57 s on 16 vCPUs (AMD EPYC)."]}}